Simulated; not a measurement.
{"film": "Mo3Si", "face": "Mo₃Si(110)", "precursor": "MoF6", "co_reactants": ["SiH2I2"], "about": "A calculated cycle of thermal atomic layer deposition (ALD), in growth on one face of the film itself, so it says nothing of nucleation on another material. Its values are calculated, and use a measurement only where they say so. The precursor and the process may never have been tried, and volatility wasn't calculated. * marks an adsorbed species, (g) a gas and (s) a solid. Formulas show which atoms are joined, and no multiple bonds.", "caveat": "In rev-vdW-DF2's tests of this slab with Cl, CO and an adatom, a finer k-mesh than the energies' moved an energy of adsorption by up to 0.008 eV (0.5%), a wider cell (where the site was the same) by 0.005 eV (0.3%), and more held layers by 0.05 eV (3.1%), where the percentages are of those energies' mean size.", "series": ["Thermal ALD on Mo₃Si(110) with SiH2I2, in which the metal's precursor changes", "Thermal ALD on Mo₃Si(110) from MoF6, in which the co-reactant changes", "Thermal ALD from MoF6 and SiH2I2, in which the film or its face changes"], "conditions": "MoF6 at 10 Pa for 2 s, then SiH2I2 at 100 Pa for 10 s, each followed by 5 s in vacuum.", "method": {"slab": "The slab was cut from the crystal at rev-vdW-DF2's lattice (a = 4.891 Å), and is 6.7 Å thick, with its lowest 44% of atoms held and Si outermost. In rev-vdW-DF2 it had the lowest surface energy of 15 endings of 5 low-index faces that aren't polar, each in its smallest cell, at chemical potentials midway between those of the film's equilibria with its two neighbouring solids.", "dft": "Plane-wave PAW DFT in our DFT code. Each adsorbed fragment and each step was calculated alone on a slab about 11 to 14 Å wide. Learned potentials proposed poses and paths, and rev-vdW-DF2 gave the structures and the adsorbates' harmonic vibrations. r²SCAN+rVV10, optB88-vdW and RPBE are single points on those. optB88-vdW is close kin to rev-vdW-DF2, so their agreement shows little. RPBE has no dispersion, and can leave a molecule unbound on those structures, which acts as a false barrier to its landing, so its kinetics means little for bulky precursors.", "network": "The steps were listed by rule: the loss of each ligand, the scissions of small fragments, chosen transfers of H and of ligands, and the ways to volatile products. A step outside that list may be faster. A metal complex or silane that any of our cycles doses is taken only in the pose in which it lands, even where a step makes it on the face. Some have a form that is lower by 0.2 to about 2 eV, so such a step can be far too slow.", "rates": "Harmonic transition-state theory, on the adsorbates' own modes less a saddle's lowest, with those under 50 cm⁻¹ raised to that, and ideal gases with their full entropy. There's no tunnelling, and equivalent paths count once. Diffusion and a molecule's landing in its adsorbed state are assumed to have no barrier. An atom joins or leaves a solid, with no barrier, as a bare adatom. On a flat face a lone one usually lies well above the solid, so the last ligand may leave more easily at a real step or island. A metal atom can also do so with one of the face's O, as at a kink, and in a further run with one halogen. Either can give etching, which may or may not be real. Where DFT's layers of a compound film's own elements, or of Al or Zn, gather into islands, atoms also pass straight between those and the solids, which can speed etching as well as growth, though a step's values are a lone adatom's. Other atoms first have to leave theirs.", "simulation": "Our own mean-field rate equations, with 15 sites a nm² and nothing fitted to measurements, ran from the clean face for up to 100 cycles. Residues can go on building up for thousands, so even a growth that isn't marked as still changing may later fall, or stop. By-products never return, one with a metal, Si or B but no C or H leaves no faster than its vapour pressure in that functional allows (where it isn't also a reactant, and the calculated solids and 100 Pa of O2 can make it up; RPBE's is often many powers of ten above the others', and can give false etching), and the face keeps its structure. In a cycle, residues stay on top and block the face, and a solid that their chemical potentials favour is only noted. The precursor was also run by itself, on the steps that all its cycles on this face share, and once more with its metal's carbides, nitrides, oxides and phosphides free to grow and one atomic layer of the film within reach. Any carbon of its own can also become graphite, with no barrier, in a third such run, and in no other. In those three its own O, and its N except on a nitride, are crowded as its other fragments are. No other solid has a surface of its own, so the model can miss the growth of an oxide that ends a real window. The cycles ended sooner only where they repeated exactly, or were very slow to integrate. Any others are marked as still changing if their deposit varied by over 5% plus 0.005 atoms a nm² in the last 30, unless they swing. A swing's mean can depend on the time steps. The metal and each calculated compound of the film's two elements can grow, with no barrier to nucleation or to mixing, though a bare metal atom reaches a compound only through its pure solid, and one atomic layer of the earlier film can react in each cycle, or in the whole of a reactant's run by itself. Many windows rest on that depth. Si or B that nothing takes up stays adsorbed, so its dose limits itself by assumption. Bare foreign adatoms that are under 1e-20 a site name no solid, unless the face also holds islands of them, or bare carbon chains.", "crowding": "A fragment's binding weakens as in DFT's layers of it, or of one with the same two or more atoms other than H, and steeply beyond the densest, which a small cell can make too sharp for a large ligand. Any other, and NH3, is raised by the layer's spreading pressure times its van der Waals footprint, and if it's volatile by at most its binding. Any attraction in DFT's layers is left out, unless single atoms gather into islands. A gas with a calculated vapour pressure counts as volatile above 1e-4 Pa, a sharp switch that can itself start or stop the growth. Only this cycle's own layers lend their curves, so another cycle on this face may crowd the same fragment differently. A molecule that may lie on top of the layer takes almost no room, so one that evaporates slowly can pile up past a layer. A metal complex's saddle is raised as its reactants are, and any other by the mean of its two sides. There are no hydrogen bonds between unlike species, so NH3 and H2O are hindered too much. In 5678 of our rev-vdW-DF2 calculations of a fragment or a saddle in a layer of another, made after this rule was chosen, the mean rise was 0.52 eV, and 0.80 eV by this rule, whose mean error was 0.50 eV (77% of the rises' mean size). 40% of those layers were of O, CO, Cl or F, and 75% on pure metals. A full layer can jam, since a step's products need their whole size in it, which can give a false lack of growth. Growth can be very sensitive to those sizes: making one residue 7% smaller cut one cycle's a hundredfold, and giving fragments that differ only in H their own sizes, in place of one, moved some onsets by over 200 K, in several functionals alike. The model also assumes that H crowds only H, that bare metal atoms crowd only each other, that a co-reactant's own O, N, halogen, Si, B, Al or Zn species crowd only each other (but for O beside a halide or oxide precursor), and that all the rest crowd each other. In DFT's layers those groups do crowd each other. The assumption stands in for a real layer's defects and for reactions on top of it, so the groups' amounts can add up to more than a real face holds. One further run has a single group."}, "checks_against_measurements": ["This model missed our pass mark against published processes (70% of each outcome right, and temperatures within 50 K, better than guessing their median and 75% in order). So did an earlier version, whose cases guided its changes. It ran at its own doses, on flat faces, and is fitted to no case, but wasn't built blind to any. Growth counted, self-limited or not, at any temperature that the paper tried, unless one foreign solid stayed favoured. The figures are rev-vdW-DF2's. Its new cases are too few for a pass. Of 6 processes that grew the metal, it grew it in 3, but all of those are just old cases with one more dose. In 6 that grew an oxide or a nitride, it grew no metal, but nothing else either. For 7 precursors, its temperatures of decomposition were a mean 219 K from the published ones (42% of the absolute temperature; +162 K with its sign), or 120 K (23%; +40 K) if their carbon can become graphite, against 85 K for guessing their median. Many of the published ones are only upper bounds, and one is disputed. On the old cases, which are no test of the changes, it grew the metal in 19 of the 24 that did (RPBE in 4, and rev-vdW-DF2 in 2 if every adsorbate crowds every other), and wrongly in 3 of the 11 that didn't. It was off by 78 K (16%; +58 K) in 18 lowest reported temperatures of growth, against 47 K for guessing, and by 267 K (50%; +255 K) in 8 of decomposition, or 126 K (24%; +37 K) with graphite, against 86 K. Temperatures outside 50 to 650 °C count as those ends, and without graphite 9 of the 15 precursors didn't decompose below 650 °C. Most of the processes that grew the metal burn the ligands of Ru, Rh or Ir, and none confirms the model's growth from a chloride, or of a silicide or an aluminide.", "Against the tabulated enthalpies of 26 whole reactions of 12 precursors (halides, carbonyls and RuO₄), for each molecule of precursor, the mean absolute error was 1.57 eV (47% of the mean size) in rev-vdW-DF2, 1.59 (47%) in r²SCAN+rVV10, 1.94 (57%) in optB88-vdW and 1.76 (52%) in RPBE. Every one was too far uphill in every method, so the methods' spread doesn't show this error. VASP repeated three of them in all but RPBE, and was a further 0.05 to 0.36 eV uphill (2% to 13% of the error). In rev-vdW-DF2, 93 differences between them of over 0.3 eV (5.1 on average) were 15% off, and 95% had the right sign. So rev-vdW-DF2 missed our pass mark (0.5 eV and 15%). For 3 that burn two precursors' ligands, the mean absolute error was 5.53 eV (8.9% of the mean size) in rev-vdW-DF2, 4.46 (7.1%) in r²SCAN+rVV10, 5.67 (9.1%) in optB88-vdW and 4.88 (7.8%) in RPBE. So rev-vdW-DF2 missed our pass mark (the same).", "Against 15 barriers of small molecules on Ru, Rh, Ir and NiAl, derived from measurements (three are those of functionals that match molecular beams, one of them RPBE), the mean absolute error was 0.41 eV (46% of the mean size) in rev-vdW-DF2, 0.50 (55%) in r²SCAN+rVV10, 0.35 (39%) in optB88-vdW and 0.16 (18%) in RPBE. On average rev-vdW-DF2 put the 7 from the gas 0.56 eV (77%) too low, the 5 splittings on the surface 0.29 eV (31%) too low and the 3 recombinations 0.28 eV (22%) too high. In rev-vdW-DF2, 29 differences between them of over 0.2 eV (0.87 on average) were 58% off, and 86% had the right sign. So rev-vdW-DF2 missed our pass mark (0.2 eV and 25%, with differences under 50% off and 85% right in sign). RPBE met it. Trends between faces are barely tested. No measured case had a halogen, a precursor or a large ligand, or was on Mo or a silicide.", "Against 9 binding energies of H, O and small molecules on Ru, Rh and Ir, derived from measurements, the mean absolute error was 0.33 eV (29% of the mean size) in rev-vdW-DF2, 0.49 (43%) in r²SCAN+rVV10, 0.33 (29%) in optB88-vdW and 0.29 (25%) in RPBE. In rev-vdW-DF2, all of them were too strong. RPBE's error is mostly that of NH₃ and two alkanes, which it binds too weakly or not at all. In rev-vdW-DF2, 7 differences between them of over 0.2 eV (0.61 on average) were 25% off, and 100% had the right sign. So rev-vdW-DF2 missed our pass mark (0.2 eV and 25%, with differences under 50% off and 85% right in sign). Trends between faces are barely tested. No measured case had a halogen, a precursor or a large ligand, or was on Mo or a compound."], "this_network": {"fragments": 50, "steps": {"with a saddle": 62, "with no saddle on their lowest proposed path": 3, "with an estimated top": 3, "dropped, since a fragment of theirs falls apart by itself": 2}, "layers": 8}, "how_steps_are_given": "Each functional's list is the reaction energy and the barrier (electronic, in eV), and log10 of the rate constant per second at 200, 300 and 400 °C. All are for the bare face, and count from reactants that lie apart, so crowding changes them. A rate is the constant times each reactant's coverage, and a landing's is for one site at its dose's pressure. The bonds and the prefactor are rev-vdW-DF2's, and the prefactor goes with the electronic barrier at 300 °C. The lists of fastest steps rank only scissions, chosen transfers and desorption, and not additions or most other reverse steps, which may be faster.", "cycle": {"simulation": "rev-vdW-DF2's at 250 °C", "outcome": "self-limited growth, off the film's composition; a dose converts or removes nearly all of the main solid within reach, so the amounts may depend on that assumed depth", "its last cycle's balance for each Mo atom, to two figures, without traces but with side reactions, which an endless supply of gas can make huge": "2.7 MoF6(g) + 42 SiH2I2(g) → MoSi2(s) + 1.7 MoF5(g) + 1.3 SiF4(g) + 0.16 SiFI3(g) + 4.2 SiI4(g) + 0.38 SiHF3(g) + 0.58 SiF2(g) + 33 SiI2(g) + 41 H2(g)", "doubt": "For its gases to leave at 250 °C, the model's crowding has to weaken their binding: SiI2's by at least 1.0 eV. On a real face they may stay, or react in another way.", "route": "One closed route along that cycle's net flows, for one unit of MoSi2. Others run beside it, so its net reaction needn't be the balance.", "net": {"reaction": "MoF6(g) + 7 SiH2I2(g) → MoSi2(s) + 3/2 SiF4(g) + 7/2 SiI4(g) + 7 H2(g)", "electronic energy, and free energy at 200, 300 and 400 °C with each gas at 1 bar, in eV": {"rev-vdW-DF2": [-8.08, -9.57, -9.84, -10.12], "r²SCAN+rVV10": [-8.42, -9.9, -10.17, -10.46], "optB88-vdW": [-7.56, -9.04, -9.31, -9.6], "RPBE": [-6.75, -8.24, -8.51, -8.79]}, "agreement": "The functionals agree on the sign at 300 °C, where they differ by up to 1.66 eV, or 18% of its mean size.", "by_other_methods": {"about": "Enthalpy at 298 K, partly from measurement. The gases and the solid's free atoms are in each method, in Gaussians, with rev-vdW-DF2's vibrations. The atoms condense by their elements' measured enthalpies of sublimation (CRC Handbook, 2000), and a compound forms from its elements in rev-vdW-DF2. It has no spin–orbit coupling, whose lowering of a heavy atom would put deposition further downhill. No rate or simulation uses it. Against the tabulated enthalpies of 12 reductions of gaseous halides and oxides by H₂, the mean absolute error was 0.46 eV (20% of the mean size) in ωB97M-V, 0.55 (23%) in ωB97M(2) and 0.35 (15%) in CCSD(T). So ωB97M-V missed our pass mark (0.5 eV and 15%). On the 26 reactions by which the slabs' methods were checked, the mean absolute error was 0.72 eV (21% of the mean size) in ωB97M-V, 0.85 (25%) in ωB97M(2) and 0.32 (9.4%) in CCSD(T). On the 3 that burn ligands, the mean absolute error was 1.68 eV (2.7% of the mean size) in ωB97M-V, 1.68 (2.7%) in ωB97M(2) and 0.32 (2.1%) in CCSD(T) (on the 1 that gave a value). No scored case had Rh or Ir.", "enthalpy_at_25_°C_eV": {"CCSD(T)": -11.17, "ωB97M-V": -10.18, "ωB97M(2)": -9.94}}}, "doses": [{"dose": "MoF6", "sum": "MoF6(g) + 3/2 Si* → Mo(s) + 3/2 SiF4(g)", "steps": [{"step": "MoF6(g) → MoF6*", "rev-vdW-DF2": [-1.98, 0.0, 3.7, 3.7, 3.7], "r²SCAN+rVV10": [-2.59, 0.0, 3.7, 3.7, 3.7], "optB88-vdW": [-2.22, 0.0, 3.7, 3.7, 3.7], "RPBE": [-1.26, 0.0, 3.7, 3.7, 3.7]}, {"step": "MoF6* → MoF5* + F*", "rev-vdW-DF2": [-1.3, 0.56, 5.3, 6.4, 7.1], "r²SCAN+rVV10": [-1.1, 0.92, 1.5, 3.2, 4.4], "optB88-vdW": [-1.13, 0.66, 4.2, 5.5, 6.3], "RPBE": [-0.77, 1.03, 0.3, 2.2, 3.6], "bonds_at_the_saddle": "Mo–F 2.58 Å", "log10_prefactor": 11.3}, {"step": "MoF5* → MoF4* + F*", "note": "In DFT further bonds parted beyond its top.", "rev-vdW-DF2": [-0.73, 0.21, 11.0, 11.4, 11.7], "r²SCAN+rVV10": [-0.6, 0.23, 10.7, 11.2, 11.5], "optB88-vdW": [-0.73, 0.21, 10.9, 11.3, 11.6], "RPBE": [-0.98, 0.12, 12.0, 12.2, 12.3], "bonds_at_the_saddle": "Mo–F 2.96 Å", "log10_prefactor": 13.2}, {"step": "MoF4* → MoF3* + F*", "rev-vdW-DF2": [-0.45, 0.13, 11.2, 11.4, 11.6], "r²SCAN+rVV10": [-0.43, 0.14, 11.1, 11.3, 11.5], "optB88-vdW": [-0.45, 0.13, 11.2, 11.4, 11.6], "RPBE": [-0.55, 0.16, 10.8, 11.1, 11.3], "bonds_at_the_saddle": "Mo–F 3.04 Å", "log10_prefactor": 12.6}, {"step": "MoF3* → MoF2* + F*", "note": "In DFT further bonds parted beyond its top.", "rev-vdW-DF2": [-0.08, 0.08, 12.7, 12.9, 13.0], "r²SCAN+rVV10": [0.05, 0.09, 12.6, 12.8, 12.9], "optB88-vdW": [-0.08, 0.1, 12.5, 12.7, 12.8], "RPBE": [-0.26, 0.0, 13.0, 13.1, 13.1], "bonds_at_the_saddle": "Mo–F 2.54 Å", "log10_prefactor": 13.6}, {"step": "MoF2* → MoF* + F*", "rev-vdW-DF2": [-0.5, 0.07, 11.7, 11.8, 11.9], "r²SCAN+rVV10": [-0.52, 0.09, 11.5, 11.6, 11.7], "optB88-vdW": [-0.49, 0.08, 11.6, 11.8, 11.9], "RPBE": [-0.54, 0.09, 11.5, 11.6, 11.8], "bonds_at_the_saddle": "Mo–F 1.99 Å", "log10_prefactor": 12.4}, {"step": "MoF* → Mo* + F*", "rev-vdW-DF2": [0.46, 1.07, 0.5, 2.5, 3.9], "r²SCAN+rVV10": [0.5, 1.11, 0.0, 2.1, 3.6], "optB88-vdW": [0.44, 1.01, 1.1, 3.0, 4.3], "RPBE": [0.49, 1.1, 0.2, 2.3, 3.7], "bonds_at_the_saddle": "Mo–F 4.24 Å", "log10_prefactor": 11.9}, {"step": "Si* + F* → SiF*", "times": "3/2", "rev-vdW-DF2": [0.08, 0.58, 6.3, 7.4, 8.2], "r²SCAN+rVV10": [0.03, 0.66, 5.4, 6.7, 7.5], "optB88-vdW": [0.04, 0.57, 6.4, 7.5, 8.2], "RPBE": [0.02, 0.62, 5.8, 7.0, 7.8], "bonds_at_the_saddle": "F–Si 1.85 Å", "log10_prefactor": 12.5}, {"step": "SiF* + F* → SiF2*", "times": "3/2", "rev-vdW-DF2": [-0.15, 0.45, 7.6, 8.4, 9.0], "r²SCAN+rVV10": [-0.18, 0.47, 7.3, 8.2, 8.8], "optB88-vdW": [-0.2, 0.46, 7.5, 8.3, 8.9], "RPBE": [-0.13, 0.52, 6.8, 7.8, 8.4], "bonds_at_the_saddle": "F–Si 1.85 Å", "log10_prefactor": 12.3}, {"step": "SiF2* + F* → SiF3*", "times": "3/2", "rev-vdW-DF2": [-0.35, 0.08, 11.5, 11.7, 11.8], "r²SCAN+rVV10": [-0.41, 0.11, 11.2, 11.4, 11.6], "optB88-vdW": [-0.4, 0.08, 11.5, 11.6, 11.7], "RPBE": [-0.32, 0.17, 10.6, 10.9, 11.1], "bonds_at_the_saddle": "Si–F 2.72 Å", "log10_prefactor": 12.4}, {"step": "SiF3* + F* → SiF4*", "times": "3/2", "rev-vdW-DF2": [0.43, 1.08, 0.5, 2.5, 3.9], "r²SCAN+rVV10": [0.26, 1.06, 0.8, 2.7, 4.1], "optB88-vdW": [0.44, 1.1, 0.4, 2.4, 3.8], "RPBE": [0.26, 1.31, -1.9, 0.5, 2.2], "bonds_at_the_saddle": "Si–F 2.03 Å", "log10_prefactor": 12.0}, {"step": "SiF4* → SiF4(g)", "times": "3/2", "rev-vdW-DF2": [0.21, 0.21, 13.0, 13.1, 13.1], "r²SCAN+rVV10": [0.28, 0.28, 12.4, 12.7, 12.9], "optB88-vdW": [0.29, 0.29, 12.2, 12.6, 12.8], "RPBE": [-0.1, 0.0, 13.0, 13.1, 13.1], "log10_prefactor": 15.0}, {"step": "Mo* → Mo(s)", "reaction_energy_eV": {"rev-vdW-DF2": -1.19, "r²SCAN+rVV10": -1.27, "optB88-vdW": -1.19, "RPBE": -1.09}}]}, {"dose": "SiH2I2", "sum": "Mo(s) + 7 SiH2I2(g) → MoSi2(s) + 7/2 SiI4(g) + 7 H2(g) + 3/2 Si*", "steps": [{"step": "SiH2I2(g) → SiH2I2*", "times": "7", "rev-vdW-DF2": [-1.87, 0.0, 4.7, 4.6, 4.6], "r²SCAN+rVV10": [-1.96, 0.0, 4.7, 4.6, 4.6], "optB88-vdW": [-1.75, 0.0, 4.7, 4.6, 4.6], "RPBE": [-0.91, 0.0, 4.7, 4.6, 4.6]}, {"step": "SiH2I2* → SiHI2* + H*, with no saddle by assumption", "times": "7", "note": "Many starts of SiH2I2* fell apart as they relaxed on the learned potential PET-MAD, so the simulation lets it split and rejoin with no saddle, beside any path that has one. DFT didn't test that.", "reaction_energy_eV": {"rev-vdW-DF2": -0.21, "r²SCAN+rVV10": -0.08, "optB88-vdW": -0.24, "RPBE": 0.09}}, {"step": "SiHI2* → SiI2* + H*", "times": "7/2", "rev-vdW-DF2": [0.18, 0.62, 6.8, 7.9, 8.6], "r²SCAN+rVV10": [0.27, 0.54, 7.6, 8.6, 9.2], "optB88-vdW": [0.28, 0.69, 6.1, 7.3, 8.1], "RPBE": [0.33, 0.47, 8.4, 9.2, 9.8], "bonds_at_the_saddle": "Si–H 1.85 Å", "log10_prefactor": 13.4}, {"step": "SiHI2* → SiHI* + I*", "times": "7/2", "rev-vdW-DF2": [-0.04, 0.2, 10.7, 11.1, 11.3], "r²SCAN+rVV10": [-0.07, 0.22, 10.5, 10.9, 11.2], "optB88-vdW": [-0.02, 0.21, 10.6, 11.0, 11.3], "RPBE": [-0.07, 0.23, 10.4, 10.8, 11.1], "bonds_at_the_saddle": "Si–I 3.30 Å", "log10_prefactor": 12.8}, {"step": "SiHI* → SiI* + H*", "times": "7/2", "rev-vdW-DF2": [0.24, 0.24, 10.1, 10.6, 11.0], "r²SCAN+rVV10": [0.15, 0.15, 11.1, 11.5, 11.7], "optB88-vdW": [0.33, 0.33, 9.2, 9.9, 10.3], "RPBE": [0.08, 0.08, 11.8, 12.0, 12.2], "bonds_at_the_saddle": "Si–H 2.36 Å", "log10_prefactor": 12.8}, {"step": "SiI* → Si* + I*", "times": "7/2", "rev-vdW-DF2": [-0.41, 0.15, 10.8, 11.1, 11.3], "r²SCAN+rVV10": [-0.35, 0.16, 10.8, 11.1, 11.3], "optB88-vdW": [-0.34, 0.23, 10.0, 10.4, 10.7], "RPBE": [-0.11, 0.28, 9.4, 10.0, 10.3], "bonds_at_the_saddle": "Si–I 2.52 Å", "log10_prefactor": 12.5}, {"step": "SiI2* + I* → SiI3*", "times": "7/2", "rev-vdW-DF2": [0.14, 0.3, 9.0, 9.5, 9.9], "r²SCAN+rVV10": [0.03, 0.21, 9.9, 10.3, 10.6], "optB88-vdW": [0.1, 0.27, 9.3, 9.8, 10.2], "RPBE": [-0.05, 0.13, 10.8, 11.0, 11.2], "bonds_at_the_saddle": "Si–I 3.35 Å", "log10_prefactor": 12.2}, {"step": "SiI3* + I* → SiI4*, with no saddle by assumption", "times": "7/2", "note": "Many starts of SiI4* fell apart as they relaxed on the learned potential PET-MAD, so the simulation lets it split and rejoin with no saddle, beside any path that has one. DFT didn't test that.", "reaction_energy_eV": {"rev-vdW-DF2": 0.56, "r²SCAN+rVV10": 0.56, "optB88-vdW": 0.56, "RPBE": 0.63}}, {"step": "SiI4* → SiI4(g)", "times": "7/2", "rev-vdW-DF2": [2.56, 2.56, -9.3, -4.7, -1.6], "r²SCAN+rVV10": [2.46, 2.46, -8.3, -3.9, -0.9], "optB88-vdW": [2.56, 2.56, -9.3, -4.8, -1.6], "RPBE": [0.92, 0.92, 8.1, 9.7, 10.7], "log10_prefactor": 17.7}, {"step": "5/3 Mo(s) + Si* → 1/3 Mo5Si3(s)", "times": "3/5", "reaction_energy_eV": {"rev-vdW-DF2": -0.64, "r²SCAN+rVV10": -0.76, "optB88-vdW": -0.61, "RPBE": -0.73}}, {"step": "1/7 Mo5Si3(s) + Si* → 5/7 MoSi2(s)", "times": "7/5", "reaction_energy_eV": {"rev-vdW-DF2": -0.2, "r²SCAN+rVV10": -0.25, "optB88-vdW": -0.17, "RPBE": -0.26}}, {"step": "2 H* → H2*", "times": "7", "rev-vdW-DF2": [-0.2, 0.04, 13.0, 13.1, 13.1], "r²SCAN+rVV10": [-0.16, 0.1, 13.0, 13.1, 13.1], "optB88-vdW": [-0.27, 0.0, 13.0, 13.1, 13.1], "RPBE": [-0.3, 0.0, 13.0, 13.1, 13.1], "bonds_at_the_saddle": "H–H 1.39 Å", "log10_prefactor": 13.4}, {"step": "H2* → H2(g)", "times": "7", "rev-vdW-DF2": [0.38, 0.38, 11.6, 12.2, 12.5], "r²SCAN+rVV10": [0.45, 0.45, 10.9, 11.5, 12.0], "optB88-vdW": [0.32, 0.32, 12.2, 12.6, 12.9], "RPBE": [0.16, 0.16, 13.0, 13.1, 13.1], "log10_prefactor": 15.5}]}]}, "competing_reactions": {"fastest_steps_of_each_reactant_and_ligand": {"MoF6*": [{"step": "MoF6* → MoF5* + F*", "values": "as above"}, {"step": "MoF6* + Si* → MoF5* + SiF*", "rev-vdW-DF2": [-1.22, 0.73, 4.2, 5.5, 6.5], "r²SCAN+rVV10": [-1.07, 0.99, 1.4, 3.3, 4.6], "optB88-vdW": [-1.09, 0.78, 3.7, 5.2, 6.2], "RPBE": [-0.75, 1.11, 0.2, 2.2, 3.7], "bonds_at_the_saddle": "Mo–F 2.15 Å, F–Si 2.27 Å", "log10_prefactor": 12.0}, {"step": "MoF6* + H* → MoF5* + HF*", "rev-vdW-DF2": [-0.26, 1.49, -2.1, 0.5, 2.4], "r²SCAN+rVV10": [-0.01, 1.77, -5.1, -1.9, 0.4], "optB88-vdW": [-0.08, 1.58, -3.0, -0.2, 1.8], "RPBE": [0.16, 1.79, -5.3, -2.1, 0.2], "bonds_at_the_saddle": "Mo–F 2.21 Å, F–H 1.27 Å", "log10_prefactor": 13.6}, {"step": "MoF6* → MoF6(g)", "rev-vdW-DF2": [1.98, 1.98, -5.2, -1.6, 0.8], "r²SCAN+rVV10": [2.59, 2.59, -11.7, -7.0, -3.8], "optB88-vdW": [2.22, 2.22, -7.8, -3.8, -1.0], "RPBE": [1.26, 1.26, 2.5, 4.7, 6.2], "log10_prefactor": 15.7}], "SiH2I2*": [{"step": "SiH2I2* → SiHI2* + H*, with no saddle by assumption", "values": "as above"}, {"step": "SiH2I2* → SiHI2* + H*", "rev-vdW-DF2": [-0.21, 0.1, 12.4, 12.6, 12.7], "r²SCAN+rVV10": [-0.08, 0.14, 12.0, 12.2, 12.4], "optB88-vdW": [-0.24, 0.1, 12.4, 12.6, 12.7], "RPBE": [0.09, 0.1, 12.1, 12.4, 12.6], "bonds_at_the_saddle": "Si–H 2.18 Å", "log10_prefactor": 13.5}, {"step": "SiH2I2* → SiH2I* + I*", "rev-vdW-DF2": [-0.24, 0.15, 11.1, 11.3, 11.5], "r²SCAN+rVV10": [-0.08, 0.14, 11.2, 11.4, 11.6], "optB88-vdW": [-0.37, 0.16, 10.9, 11.2, 11.4], "RPBE": [-0.06, 0.19, 10.6, 11.0, 11.2], "bonds_at_the_saddle": "Si–I 2.93 Å", "log10_prefactor": 12.6}, {"step": "SiH2I2* → SiH2I2(g)", "rev-vdW-DF2": [1.87, 1.87, -2.1, 1.3, 3.6], "r²SCAN+rVV10": [1.96, 1.96, -3.1, 0.4, 2.9], "optB88-vdW": [1.75, 1.75, -0.8, 2.4, 4.5], "RPBE": [0.91, 0.91, 8.2, 9.8, 10.8], "log10_prefactor": 17.7}]}, "the_precursor_alone": {"about": "One dose and purge of the precursor on the clean face at 400 °C, in rev-vdW-DF2's simulation.", "gases_given_off_less_taken_up_per_nm2": {"MoF6(g)": -9.8, "MoF5(g)": 5.2, "SiF4(g)": 3.8, "MoF4(g)": 0.13}, "left_on_each_nm2": {"F*": 18}, "one_of_its_routes": "MoF6(g) → MoF5(g) + F*", "steps": [{"step": "MoF6(g) → MoF6*", "values": "as above"}, {"step": "MoF6* → MoF5* + F*", "values": "as above"}, {"step": "MoF5* → MoF5(g)", "rev-vdW-DF2": [2.89, 2.89, -10.7, -5.5, -1.9], "r²SCAN+rVV10": [3.13, 3.13, -13.2, -7.6, -3.7], "optB88-vdW": [2.91, 2.91, -11.0, -5.7, -2.1], "RPBE": [1.48, 1.48, 4.3, 6.9, 8.6], "log10_prefactor": 19.9}]}, "by_thermodynamics": {"about": "Each reactant's most favourable overall reaction by itself or with the film, whatever its rate, among the calculated solids and this network's gases, by rev-vdW-DF2's free energy at 300 °C.", "MoF6": {"reaction": "3/2 Mo3Si(s) + MoF6(g) → 11/2 Mo(s) + 3/2 SiF4(g)", "electronic energy, and free energy at 200, 300 and 400 °C with each gas at 1 bar, in eV": {"rev-vdW-DF2": [-4.13, -4.45, -4.52, -4.59], "r²SCAN+rVV10": [-4.44, -4.76, -4.83, -4.9], "optB88-vdW": [-4.38, -4.7, -4.77, -4.84], "RPBE": [-3.94, -4.26, -4.34, -4.4]}, "agreement": "The functionals agree on the sign at 300 °C, where they differ by up to 0.49 eV, or 11% of its mean size."}, "SiH2I2": {"reaction": "2 Mo3Si(s) + SiH2I2(g) → Mo5Si3(s) + MoI2(s) + H2(g)", "electronic energy, and free energy at 200, 300 and 400 °C with each gas at 1 bar, in eV": {"rev-vdW-DF2": [-1.28, -0.95, -0.88, -0.82], "r²SCAN+rVV10": [-1.36, -1.03, -0.96, -0.9], "optB88-vdW": [-1.31, -0.98, -0.91, -0.85], "RPBE": [-0.46, -0.13, -0.06, 0.0]}, "agreement": "The functionals agree on the sign at 300 °C, where they differ by up to 0.90 eV, or 128% of its mean size."}}, "decomposition_in_the_gas": {"method": "Single points in Gaussian bases in our DFT code, on PBE0-D3(BJ) structures, for the single steps that a search with the learned potential OrbMol-v2 found likeliest. Saddles have transition-state theory's rates, and bonds that break without one a ceiling, from rejoining at every collision. The rates are for 10 Pa of the vapour in 100 Pa of N2, and are forward ones alone, so less is lost where the products rejoin. Surfaces, chains and routes of several steps aren't counted, and can be far faster. Against 5 measured rates of silanes' and aluminium alkyls' eliminations at high pressure, the rates were off by a mean factor of 18.1 in ωB97M-V, 19.8 in PBE0-D3(BJ) and 86.0 in r²SCAN-D4. As free-energy barriers, in ωB97M-V, 8 differences between them of over 0.2 eV (0.68 on average) were 29% off, and 100% had the right sign. So ωB97M-V missed our pass mark (tenfold, with differences under 50% off and 85% right in sign). No transition metal's rate was checked, nor the slowing at low pressure. These rates aren't in the simulation.", "MoF6": {"fastest_at_400_°C": "MoF6 → MoF5 + F", "log10 of a ceiling on the calculated channels' forward rate per second at 200, 300 and 400 °C": {"ωB97M-V": [-19.4, -12.8, -8.2], "PBE0-D3(BJ)": [-20.0, -13.2, -8.6], "r²SCAN-D4": [-26.0, -18.2, -12.8], "ωB97M(2)": [-21.4, -14.5, -9.6], "CCSD(T)": [-19.9, -13.2, -8.6]}}, "SiH2I2": {"fastest_at_400_°C": "SiH2I2 → SiHI + HI", "log10 of the calculated channels' forward rate per second at 200, 300 and 400 °C": {"ωB97M-V": [-13.2, -8.7, -5.7], "PBE0-D3(BJ)": [-14.2, -9.5, -6.2], "r²SCAN-D4": [-14.1, -9.3, -6.1], "ωB97M(2)": [-13.8, -9.3, -6.1], "CCSD(T)": [-13.5, -9.0, -5.8]}}}}, "simulated_growth": {"about": "Simulated every 25 °C. Growth is the metal's atoms a nm² in the last cycle, and counts from 0.15. It's unlimited, as in chemical vapour deposition, if it's over 30 or if a dose of the precursor by itself still deposits over a quarter as much after 200 to 1,900 s of it, on the shared steps, which lack any traps or routes that this cycle's add. That deposit may then still be changing, by tenfold or more. What one reactant deposits otherwise is named at about that share, and etching is a net loss of the metal. Such rates assume an endless supply of gas. Self-limited growth needn't be saturated, since the cycle may clear the residues that stop a reactant by itself. A window is where growth is self-limited, the metal's share of the deposit is within 9 at.% of the film's, the precursor doesn't go on depositing with its residues, and no foreign solid is named. One is named only if it's favoured at the end of every dose (in unlimited growth, of the precursor's), among the elements and the incomplete set of compounds, nearly all binary, that were calculated. The face also has to hold over one atom a nm² of each of its foreign elements, even if only in whole ligands, so a solid may be favoured within a window too. Of several, the one that gains most for each of its atoms is named, though another may be more stable. Where the cycles swing, and no solid passes that test in all of them, one that passes it in over half of them is named. All four functionals put every checked deposition from a halide, a carbonyl or RuO4 too far uphill, by about half of its enthalpy's mean size, so a lack of growth, or etching, may be false even where they agree.", "doubt": "MoF4 leaves as fast as its vapour pressure in the model allows at 225 °C in r²SCAN+rVV10. That rate is an upper bound, and the pressure can be several powers of ten off, so any etching, onset or end of growth there is unsure. In rev-vdW-DF2 at 175 to 400 °C a dose converts or removes nearly all of the main solid in the one layer within reach, so with a deeper reach it might go on. Near or below the simulated amounts of F*, DFT's layers rebuild the face or react, so their saturation is unsure, and a real face may go on reacting.", "rev-vdW-DF2": {"°C": [100, 150, 200, 250, 300, 350, 400], "Mo in a cycle": [0.33, 6.6, 14, 13, 14, 15, 16], "Si in a cycle": [0.66, 13, 27, 27, 28, 30, 32], "Mo from the precursor alone": [0, 0, 0, 0, 0, 0, 0], "at_75_°C_where_the_cycles_give_no_growth": {"left_on_each_nm2": {"Si*": 14, "MoF*": 5.3, "SiI*": 0.61}, "most_limiting_step": "MoF* → Mo* + F*, in the dose and purge of SiH2I2. Its barrier on the bare face is 1.07 eV. Made ten times faster both ways, it raises the growth a few cycles later from 0.031 to 0.3, the most of 25 tried that pile up no residue. Over the last 20 of 200 more cycles the mean growth is 0.3 with that haste, and 0.031 without. It makes a bare adatom, which real growth may not need."}}, "r²SCAN+rVV10": {"outcomes": {"50 to 100 °C": "no growth of Mo3Si", "125 to 175 °C": "self-limited growth, off the film's composition", "200 to 650 °C": "self-limited growth, off the film's composition; a dose converts or removes nearly all of the main solid within reach, so the amounts may depend on that assumed depth"}, "°C": [100, 150, 200, 250, 300, 350, 400], "Mo in a cycle": [0.081, 3.4, 13, 11, 12, 13, 15], "Si in a cycle": [0.16, 6.9, 26, 22, 23, 26, 30], "Mo from the precursor alone": [0, 0, 0, 0, 0, 0, 0], "at_100_°C_where_the_cycles_give_no_growth": {"left_on_each_nm2": {"Si*": 6.1, "MoF*": 5.2, "SiI*": 4.0}, "most_limiting_step": "MoF* → Mo* + F*, in the dose and purge of SiH2I2. Its barrier on the bare face is 1.11 eV. Made ten times faster both ways, it raises the growth a few cycles later from 0.081 to 0.69, the most of 31 tried that pile up no residue. Over the last 20 of 200 more cycles the mean growth is 0.69 with that haste, and 0.081 without. It makes a bare adatom, which real growth may not need."}}, "optB88-vdW": {"outcomes": {"50 °C": "no growth of Mo3Si", "75 to 125 °C": "self-limited growth, off the film's composition", "150 to 550 °C": "self-limited growth, off the film's composition; a dose converts or removes nearly all of the main solid within reach, so the amounts may depend on that assumed depth", "575 to 650 °C": "etching; a dose converts or removes nearly all of the main solid within reach, so the amounts may depend on that assumed depth"}, "°C": [100, 150, 200, 250, 300, 350, 400], "Mo in a cycle": [1.7, 12, 12, 13, 14, 15, 16], "Si in a cycle": [3.4, 25, 24, 26, 28, 30, 32], "Mo from the precursor alone": [0, 0, 0, 0, 0, 0, 0], "at_50_°C_where_the_cycles_give_no_growth": {"left_on_each_nm2": {"Si*": 12, "MoF*": 5.3, "SiI*": 1.5}, "most_limiting_step": "MoF* → Mo* + F*, in the dose and purge of SiH2I2. Its barrier on the bare face is 1.01 eV. Made ten times faster both ways, it raises the growth a few cycles later from 0.015 to 0.15, the most of 23 tried that pile up no residue. Over the last 20 of 200 more cycles the mean growth is 0.15 with that haste, and 0.015 without. It makes a bare adatom, which real growth may not need."}}, "RPBE": {"outcomes": {"50 to 125 °C": "no growth of Mo3Si", "150 to 175 °C": "self-limited growth, off the film's composition", "200 to 650 °C": "self-limited growth, off the film's composition; a dose converts or removes nearly all of the main solid within reach, so the amounts may depend on that assumed depth"}, "°C": [100, 150, 200, 250, 300, 350, 400], "Mo in a cycle": [0.021, 0.71, 6.2, 6.7, 7.4, 6.6, 6.3], "Si in a cycle": [0.043, 1.4, 12, 13, 15, 13, 13], "Mo from the precursor alone": [0.0053, 0, 0, 0, 0, -0.005, -0.017], "at_125_°C_where_the_cycles_give_no_growth": {"left_on_each_nm2": {"Si*": 4.9, "SiI*": 2.2, "MoF*": 0.49}, "most_limiting_step": "MoF6* → MoF5* + F*, in the dose and purge of MoF6. Its barrier on the bare face is 1.03 eV. Made ten times faster both ways, it raises the growth a few cycles later from 0.12 to 0.56, the most of 26 tried that pile up no residue. Over the last 20 of 200 more cycles the mean growth is 0.57 with that haste, and 0.12 without."}}, "rev-vdW-DF2, if every adsorbate crowds every other": {"50 to 75 °C": "no growth of Mo3Si", "100 to 150 °C": "self-limited growth, off the film's composition", "175 to 200 °C": "no growth of Mo3Si", "225 to 375 °C": "self-limited growth, off the film's composition; a dose converts or removes nearly all of the main solid within reach, so the amounts may depend on that assumed depth", "400 °C": "no growth of Mo3Si, with solid MoF3 favoured", "425 to 500 °C": "no growth of Mo3Si", "525 °C": "self-limited growth, off the film's composition; a dose converts or removes nearly all of the main solid within reach, so the amounts may depend on that assumed depth", "550 to 650 °C": "etching; a dose converts or removes nearly all of the main solid within reach, so the amounts may depend on that assumed depth"}, "rev-vdW-DF2, if a metal atom can join or leave the film with one halogen, as at a kink": {"50 to 375 °C": "self-limited growth, off the film's composition; a dose converts or removes nearly all of the main solid within reach, so the amounts may depend on that assumed depth", "400 to 650 °C": "etching; a dose converts or removes nearly all of the main solid within reach, so the amounts may depend on that assumed depth"}}, "one_simulated_cycle": {"about": "Cycle 3 of rev-vdW-DF2's simulation at 250 °C, on each nm². Only the largest amounts are given.", "doses": [{"dose": "MoF6", "gases_given_off_less_taken_up": {"MoF6(g)": -36, "MoF5(g)": 22, "SiF4(g)": 17, "SiF2(g)": 7.8, "MoF4(g)": 0.072}, "left_after_its_purge": {"F*": 18}, "change_in_solids": {"Mo(s)": 18, "MoSi2(s)": -5.0}}, {"dose": "SiH2I2", "gases_given_off_less_taken_up": {"SiH2I2(g)": -550, "H2(g)": 550, "SiI2(g)": 440, "SiI4(g)": 56, "SiHF3(g)": 5.0, "SiFI3(g)": 2.1, "SiF2I2(g)": 0.088}, "left_after_its_purge": {"Si*": 15}, "change_in_solids": {"MoSi2(s)": 18, "Mo(s)": -18}}]}, "simulated_window_up_to_400_°C": {"rev-vdW-DF2": "none", "r²SCAN+rVV10": "none", "optB88-vdW": "none", "RPBE": "none", "agreement": "No functional has one.", "rev-vdW-DF2, if every adsorbate crowds every other": "none", "rev-vdW-DF2, if a metal atom can join or leave the film with one halogen, as at a kink": "none", "self-limited growth, without the window's other conditions": {"rev-vdW-DF2": "100 to 400 °C", "r²SCAN+rVV10": "125 to 400 °C", "optB88-vdW": "75 to 400 °C", "RPBE": "150 to 400 °C"}}}